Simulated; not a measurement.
{"formula": "Ba2Mg2Sb3", "space_group": "C2/m", "property": "Seebeck coefficient against doping and temperature", "of": {"carriers": "holes"}, "method": {"name": "Boltzmann equation at a constant relaxation time, on HSE06's bands with spin–orbit coupling, as our own script fitted them to its levels and r²SCAN's", "program": "The DFT code and BoltzTraP2 26.3.1", "known_error": "In our tests on 16 doped crystals with gaps under 1 eV in r²SCAN, it missed 66 measured coefficients by 20 μV/K in the median, and nine in ten by under 70. Our checks add no k-points between the lines that a note describes, so a value can occasionally be off by several times what they show, above all where many bands cross near an edge, as in a supercell."}, "notes": ["The undoped values hang on the gap, and the coefficient above all on the assumption that electrons and holes have the same relaxation time. At 300 K they hold only for a perfect crystal, since a real one's defects can outnumber so few carriers.", "Each mass is that of one parabolic band with as many holes and the same conductivity or Seebeck coefficient. Those are of the holes alone, and count the undoped crystal's own among them. The Seebeck mass is null where no such band was found.", "While one sign of carrier conducts, the coefficient depends on how the relaxation time changes with energy, and not on its length. The second set of values has scattering in proportion to the density of states, which in doped crystals missed measurements by more, nearly always falling short, and sometimes had the wrong sign.", "The highest power factor is sought among the dopings of 10¹⁷ to 10²¹ per cm³ that give the coefficient the carriers' own sign, and leave the Fermi level within 0.5 eV of the gap.", "Doping only moves the Fermi level in the static crystal's bands, which is crude at 10²¹ per cm³. Phonon drag and polarons are left out, and whether the crystal can be so doped or so heated isn't calculated."], "caution": "Some of these results are doubtful; see the notes after them.", "values": {"net_doping_per_cm3": [1e+18, 1e+19, 1e+20, 1e+21], "seebeck_coefficient_microvolt_per_K": {"300 K": [496, 299, 109, 0], "600 K": [537, 359, 163, 13], "900 K": [149, 360, 195, 34]}, "seebeck_coefficient_with_scattering_by_density_of_states_microvolt_per_K": {"300 K": [483, 286, 98, -16], "600 K": [523, 342, 144, -23], "900 K": [194, 345, 171, -16]}, "seebeck_coefficient_by_axis_microvolt_per_K": {"best conducting": {"300 K": [497, 299, 110, -1], "600 K": [542, 361, 166, 9], "900 K": [183, 367, 198, 27]}, "second": {"300 K": [495, 298, 107, -22], "600 K": [529, 353, 154, -21], "900 K": [85, 344, 180, -4]}, "third": {"300 K": [496, 298, 108, 71], "600 K": [503, 363, 169, 132], "900 K": [48, 352, 236, 158]}}, "conductivity_over_relaxation_time_1e18_per_ohm_m_s": {"300 K": [0.055, 0.54, 5.2, 21], "600 K": [0.051, 0.49, 4.7, 21], "900 K": [0.16, 0.46, 4.1, 21]}, "conductivity_over_relaxation_time_by_axis_1e18_per_ohm_m_s": {"best conducting": {"300 K": [0.11, 1.1, 11, 50], "600 K": [0.11, 1.0, 9.8, 48], "900 K": [0.32, 0.97, 8.7, 46]}, "second": {"300 K": [0.046, 0.46, 4.3, 9.8], "600 K": [0.042, 0.4, 3.8, 11], "900 K": [0.14, 0.36, 3.2, 11]}, "third": {"300 K": [0.0053, 0.053, 0.5, 3.6], "600 K": [0.0051, 0.048, 0.46, 4.7], "900 K": [0.023, 0.05, 0.44, 5.6]}}, "undoped_seebeck_coefficient_microvolt_per_K": {"300 K": -4, "600 K": 19, "900 K": 36}, "undoped_seebeck_coefficient_with_scattering_by_density_of_states_microvolt_per_K": {"300 K": -7, "600 K": 76, "900 K": 95}, "undoped_seebeck_coefficient_by_axis_microvolt_per_K": {"best conducting": {"300 K": 121, "600 K": 77, "900 K": 73}, "second": {"300 K": -255, "600 K": -90, "900 K": -39}, "third": {"300 K": 14, "600 K": -59, "900 K": -23}}, "undoped_conductivity_over_relaxation_time_1e18_per_ohm_m_s": {"300 K": 7e-06, "600 K": 0.011, "900 K": 0.15}, "undoped_conductivity_over_relaxation_time_by_axis_1e18_per_ohm_m_s": {"best conducting": {"300 K": 1.3e-05, "600 K": 0.022, "900 K": 0.3}, "second": {"300 K": 6.7e-06, "600 K": 0.01, "900 K": 0.13}, "third": {"300 K": 1.2e-06, "600 K": 0.0018, "900 K": 0.023}}, "undoped_carriers_of_each_sign_per_cm3": {"300 K": 64000000000000.0, "600 K": 1.2e+17, "900 K": 1.9e+18}, "fermi_level_below_the_valence_band_top_eV": {"300 K": [-0.09, -0.03, 0.06, 0.39], "600 K": [-0.23, -0.11, 0.04, 0.38], "900 K": [-0.31, -0.2, 0.0, 0.36]}, "conductivity_mass_in_electron_masses": {"300 K": [0.52, 0.52, 0.55, 1.3], "600 K": [0.57, 0.57, 0.6, 1.3], "900 K": [0.65, 0.65, 0.69, 1.4]}, "seebeck_mass_in_electron_masses": {"300 K": [1.0, 1.0, 0.86, null], "600 K": [0.82, 0.81, 0.74, 0.22], "900 K": [0.71, 0.71, 0.66, 0.37]}, "highest_power_factor_over_relaxation_time_1e10_W_per_m_K2_s": {"300 K": 7.1, "600 K": 12, "900 K": 16}, "doping_at_that_power_factor_per_cm3": {"300 K": 5e+19, "600 K": 9e+19, "900 K": 1e+20}, "seebeck_coefficient_at_that_power_factor_microvolt_per_K": {"300 K": 166, "600 K": 176, "900 K": 182}, "gap_of_these_bands_eV": 0.68}, "structure": {"cell": {"a": 18.174, "b": 4.817, "c": 13.476, "beta": 126.14}, "sites": [["Ba", "4i", 0.1088, 0, 0.4554], ["Ba", "4i", 0.2327, 0, 0.8346], ["Mg", "4i", 0.0855, 0, 0.1526], ["Mg", "4i", 0.4636, 0, 0.1847], ["Sb", "4i", 0.111, 0, 0.9598], ["Sb", "4i", 0.3466, 0, 0.6992], ["Sb", "4i", 0.4252, 0, 0.3727]], "relaxed_in": "r²SCAN+rVV10", "starting_structure": "a calculated one from the Alexandria database"}, "ground_state": {"method": "r²SCAN+rVV10", "program": "dft", "energy_above_hull_meV_per_atom": 0, "magnetic_order": "none"}, "notes_on_the_results": {"notes": ["The bands are r²SCAN's, corrected by a fit to HSE06's own levels at 36 k-points. Near the edges the fit misses a point that is left out of it by about 6 meV, on average.", "The bands have a gap of 0.68 eV, against a gap of 0.47 eV in r²SCAN with spin–orbit coupling. HSE06 was made self-consistent on a thin k-mesh, which can widen a narrow gap by about 0.05 eV.", "Within 0.3 eV of their top, the valence bands have maxima at the zone-boundary point k = (1, 0, 0) (one valley). Here k is in the reciprocal axes of the conventional cell. Valleys with a barrier of under 15 meV between them count as one. Where two bands cross, the interpolation can make the crossing look like a valley.", "The sums count the calculated bands' states within 1.2 eV of the band edges, with BoltzTraP2's limit on the Fermi function's argument (fd._FD_XMAX) set to 60. For the second set, our script finds the mean squared velocity at each energy in bins of 0.005 meV, on up to eight randomly shifted k-meshes.", "BoltzTraP2 interpolated the bands from 736 k-points that symmetry leaves distinct, and misses further points near the edges by about 1 meV. The crystal's lattice planes lie up to 10.9 Å apart, so each k-point near a band edge was put on a line of 16 across the zone, at right angles to those planes. As a check, the sums were repeated with lines of half as many, and with a Fourier series that is smoother from one line to the next, each time with other random shifts. That changes the given tables of Seebeck coefficients and conductivities by 5% or less, with a coefficient's size taken as at least 86 μV/K and at most 500.", "The undoped crystal's own electrons and holes change the coefficient by 10 μV/K or more up to 10¹⁸ per cm³ at 600 K and up to 10¹⁹ at 900 K, and the second set's often at heavier doping and lower temperature too. Those values hang on the gap, and on giving electrons and holes the same relaxation time.", "The values without an axis are for grains of all orientations side by side. In so low a symmetry the axes are the conductivity's principal ones, which are found anew at each doping and temperature. It can conduct under 5% as well along the third as it does at best, so the coefficient there is of little use, and a few carriers of the other sign can set it.", "The remaining notes are on the crystal's structure and ground state.", "In r²SCAN+rVV10, a gap as narrow as this crystal's is often half the real one, or less."]}, "run_times": {"this_property": ["r²SCAN single point, 2 runs (14 atoms): 13 s (24 k-points) and 26 s (80 k-points) on 4 vCPUs (AMD EPYC).", "r²SCAN single point with band energies, 3 runs (14 atoms, 60 k-points): from 7 s (bands at 22 k-points) to 22 s (bands at 89 k-points) on 16 vCPUs (AMD EPYC), summing to 37 s.", "r²SCAN+SOC single point with band energies, 6 runs (14 atoms, 40 k-points): from 16 s (bands at 7 k-points) to 1.8 min (bands at 52 k-points) on 16 vCPUs, summing to 4.9 min.", "Gaussian-process model of a hybrid's correction to the bands, 3 runs: 2 s each on 4 vCPUs (AMD EPYC), summing to 6 s.", "HSE06+SOC single point with band energies, 3 runs (14 atoms, 10 k-points, light settings): from 2.8 min (bands at 9 k-points) to 3.8 min (bands at 12 k-points) on 32 vCPUs (Intel Xeon), summing to 10 min.", "r²SCAN+SOC single point with band energies, 7 runs (14 atoms, 40 k-points): from 93 s (bands at 81 k-points) to 4.6 min (bands at 80 k-points) on 16 vCPUs (Intel Xeon), summing to 19 min.", "BoltzTraP2, band interpolation and Boltzmann transport, 3 runs (14 atoms, 10 bands): from 8 s (374 irreducible k-points) to 14 s (736 irreducible k-points) on 4 vCPUs (Intel Xeon), summing to 31 s.", "BoltzTraP2, band interpolation and search for valleys (14 atoms, 10 bands, 180 irreducible k-points): 3 s on 4 vCPUs (Intel Xeon).", "Together these used 12 vCPU-hours."]}}